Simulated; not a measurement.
{"formula": "BaTiN2", "space_group": "P4/nmm", "property": "spin–orbit splittings at the band edges", "method": {"name": "r²SCAN with spin–orbit coupling", "program": "dft", "known_error": "In our tests on 11 semiconductors with no atom heavier than tellurium, r²SCAN's split-off energies were typically 5% under the measured ones (in Carrier and Wei, arXiv:cond-mat/0403409), while its gaps are usually too narrow, and its spin splittings have had only one test against measurement (Sakano et al., arXiv:1205.3005)."}, "notes": ["The bands, and so the gap, were made self-consistent with spin–orbit coupling, with no atom moved.", "The crystal has an inversion, which with time reversal keeps every level twofold, so no band's spins are split."], "values": {"r²SCAN_gap_without_the_coupling_eV": 1.0, "r²SCAN_gap_with_the_coupling_eV": 1.0, "valence_top_at": "M", "conduction_bottom_at": "Γ", "valence_spin_splitting_meV": 0, "valence_spin_splitting_coefficient_α_eV_Å": 0, "conduction_spin_splitting_meV": 0, "conduction_spin_splitting_coefficient_α_eV_Å": 0}, "structure": {"origin_choice": 2, "cell": {"a": 3.985, "c": 8.04}, "sites": [["Ba", "2c", 0.25, 0.25, 0.3309], ["Ti", "2c", 0.25, 0.25, 0.9207], ["N", "2a", 0.75, 0.25, 0], ["N", "2c", 0.25, 0.25, 0.6953]], "relaxed_in": "r²SCAN", "starting_structure": "a calculated one, made by putting other elements into a structure from the Materials Project or the Crystallography Open Database and relaxing it with the learned potential PET-OMat"}, "ground_state": {"method": "r²SCAN", "program": "dft", "energy_above_hull_meV_per_atom": 0, "magnetic_order": "none"}, "notes_on_the_results": {"notes": ["Without the coupling, neither edge is a threefold level that lies clear of the other bands, so no split-off energy is given.", "The remaining notes are on the crystal's structure and ground state.", "At its size, the gap in r²SCAN is typically 20 to 40% too narrow, by our tests, and can be under half the real one."]}, "run_times": {"this_property": ["r²SCAN+SOC single point with band energies (8 atoms, 64 k-points, with a search for the band edges over many further k-points): 11 s on 16 vCPUs (AMD EPYC)."]}}